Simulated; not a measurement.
{"formula": "C13H13AgN4O3S", "space_group": "P-1", "property": "band gap under pressure", "method": {"name": "r²SCAN+rVV10, from cells of slightly less and more volume with the shape and atoms relaxed, at 0 K", "program": "dft", "known_error": "In our tests of r²SCAN on nine mostly stiff crystals without moments, the gap's dE/d ln V was on average 1.0 eV from the measured one and its dE/dP 7 meV per GPa, though a soft crystal's error per GPa can be many times that."}, "notes": ["Its molecules, chains or layers are only weakly bound to one another, so the modulus, and any slope per GPa, is rough.", "The remaining notes are on the crystal's structure and ground state.", "r²SCAN+rVV10 puts Cu's and Ag's filled d levels too high, so such a compound's gap is typically 0.6 to 1.1 eV too narrow, and can close."], "structure": {"cell": {"a": 7.561, "b": 9.616, "c": 9.992, "alpha": 100.94, "beta": 90.21, "gamma": 104.96}, "sites": [["Ag", "2i", 0.1649, 0.0363, 0.4192], ["C", "2i", 0.0067, 0.2512, 0.1043], ["C", "2i", 0.0199, 0.1562, 0.192], ["C", "2i", 0.1183, 0.3948, 0.135], ["C", "2i", 0.1194, 0.7985, 0.0155], ["C", "2i", 0.1769, 0.7397, 0.4898], ["C", "2i", 0.2098, 0.6461, 0.5709], ["C", "2i", 0.2351, 0.4384, 0.2514], ["C", "2i", 0.2385, 0.3379, 0.3333], ["C", "2i", 0.3276, 0.7034, 0.6858], ["C", "2i", 0.3748, 0.9403, 0.6274], ["C", "2i", 0.4046, 0.2988, 0.881], ["C", "2i", 0.4155, 0.8533, 0.7142], ["C", "2i", 0.4567, 0.0862, 0.1683], ["O", "2i", 0.1235, 0.1453, 0.7207], ["O", "2i", 0.1618, 0.4094, 0.787], ["O", "2i", 0.3674, 0.3139, 0.6267], ["N", "2i", 0.1329, 0.1985, 0.3034], ["N", "2i", 0.2369, 0.9247, 0.0328], ["N", "2i", 0.2561, 0.8852, 0.5195], ["N", "2i", 0.3478, 0.9561, 0.1507], ["H", "2i", 0.0623, 0.9567, 0.8285], ["H", "2i", 0.0835, 0.7002, 0.3997], ["H", "2i", 0.1132, 0.4695, 0.0673], ["H", "2i", 0.1105, 0.7274, 0.0899], ["H", "2i", 0.1433, 0.5298, 0.5464], ["H", "2i", 0.323, 0.2724, 0.9667], ["H", "2i", 0.3248, 0.5484, 0.2804], ["H", "2i", 0.3261, 0.3665, 0.4259], ["H", "2i", 0.3495, 0.6314, 0.752], ["H", "2i", 0.437, 0.0575, 0.6465], ["H", "2i", 0.4508, 0.1567, 0.0957], ["H", "2i", 0.484, 0.2192, 0.8505], ["H", "2i", 0.4953, 0.4094, 0.9079], ["S", "2i", 0.2522, 0.2923, 0.7426]], "relaxed_in": "r²SCAN+rVV10", "starting_structure": "a measured one from the Crystallography Open Database"}, "values": {"gap_slope_with_pressure_meV_per_GPa": -128, "gap_slope_with_log_volume_eV": 1.98, "least_direct_gap_slope_with_log_volume_eV": 1.83, "hydrostatic_bulk_modulus_GPa": 15.5}, "ground_state": {"method": "r²SCAN+rVV10", "program": "dft", "energy_above_hull_meV_per_atom": 281, "band_gap_eV": 1.85, "magnetic_order": "none"}, "notes_on_the_results": {"notes": ["With 2% less and more volume (steps of 0.02 in ln V), and the shape and atoms relaxed, the pressure changes by +0.34 and −0.28 GPa, which is a bulk modulus of 15.5 GPa. Each 1% of volume changes a by 0.46%, b by 0.31% and c by 0.28%, and the angles too.", "The r²SCAN+rVV10 gap changes by −42 meV when squeezed and by +37 meV when stretched, so dE/d ln V is 1.98 eV and dE/dP is −127.7 meV per GPa.", "The least direct gap changes by −39 meV when squeezed and by +34 meV when stretched, so its dE/d ln V is 1.83 eV and its dE/dP is −117.9 meV per GPa."]}, "run_times": {"this_property": ["r²SCAN+rVV10 relaxation in a fixed cell, 11 runs (70 atoms, 60 k-points): from 55 s (1 step) to 2.8 min (12 steps) on 16 vCPUs, summing to 21 min.", "r²SCAN+rVV10 single point with band energies, 3 runs (70 atoms, 18 k-points, bands at 67 k-points): 27 to 39 s each on 16 vCPUs, summing to 95 s.", "Together these used 5.9 vCPU-hours."]}}